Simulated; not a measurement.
{"formula": "SrZn2Bi2", "space_group": "P-3m1", "property": "Bader charges", "method": {"name": "r²SCAN+rVV10, with Bader's analysis of the density", "program": "our DFT code", "known_error": "In our tests on over 100 crystals, our DFT code's and VASP's mean charges of an element differed by 0.01 e in the median, and by about 0.3 e at most, in perchlorates, where our DFT code's match a calculation with all the electrons."}, "notes": ["A Bader charge is not an oxidation state: in a salt it's usually smaller, and in an alloy it also counts how the atoms share the space.", "Our own script averages the atoms' charges, and gives any maximum of the density on a bond between two like atoms of a non-metal or metalloid to those atoms.", "Electrons between the atoms, as in an electride, count as an atom's unless the density has a maximum there.", "The values leave out spin–orbit coupling."], "structure": {"cell": {"a": 4.609, "c": 7.793}, "sites": [["Sr", "1a", 0, 0, 0], ["Zn", "2d", "1/3", "2/3", 0.3684], ["Bi", "2d", "1/3", "2/3", 0.7328]], "relaxed_in": "r²SCAN+rVV10", "starting_structure": "a calculated one from the Open Quantum Materials Database"}, "values": {"mean_charges_e": {"Sr": 1.39, "Zn": 0.32, "Bi": -1.01}, "mean_basin_volumes_Å3": {"Sr": 21.0, "Zn": 19.4, "Bi": 41.8}}, "ground_state": {"method": "r²SCAN+rVV10", "program": "our DFT code", "energy_above_hull_meV_per_atom": 57, "magnetic_order": "none"}, "run_times": {"this_property": ["Our DFT code, r²SCAN+rVV10 single point with Bader charges (5 atoms, 847 k-points): 23 s on 4 vCPUs (Intel Xeon)."]}}